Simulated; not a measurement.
{"formula": "YTe", "space_group": "Fm-3m", "property": "vacancy", "of": {"defect": "Te vacancy", "charge": 0}, "method": {"name": "r²SCAN+rVV10 supercell, relaxed in a fixed cell", "program": "dft", "known_error": "In 25 pure metals the vacancy's energy was 0.3 eV from the measured one on average and up to 1.1 eV off; no alloy or metallic compound was checked, and of magnetic compounds only two oxides, whose O vacancies were 0.3 and 0.9 eV too high."}, "notes": ["It is in a supercell of 54 atoms that repeats every 13.0 Å.", "Its cell was run without spin, so no moment was looked for.", "In the compound the chemical potential of Te is at most its element's, and wherever it is lower, the vacancy costs less by as much.", "The values leave out spin–orbit coupling.", "The remaining notes are on the crystal's structure and ground state.", "A real form can lie above another if it is made at high pressure or temperature. DFT can also misrank two forms, as r²SCAN puts rutile above anatase, and hcp Co above bcc."], "caution": "Some of these results are doubtful; see the notes after them.", "structure": {"cell": {"a": 6.138}, "sites": [["Y", "4a", 0, 0, 0], ["Te", "4b", 0.5, 0.5, 0.5]], "relaxed_in": "r²SCAN+rVV10", "starting_structure": "a measured one from the Crystallography Open Database"}, "values": {"formation_energy_with_its_atom_put_in_its_element_eV": 3.31, "the_same_with_no_atom_moved_eV": 4.08, "element_as": "trigonal Te (space group P3_121)", "change_of_net_moment_muB": null}, "ground_state": {"method": "r²SCAN+rVV10", "program": "dft", "energy_above_hull_meV_per_atom": 35, "magnetic_order": "none"}, "notes_on_the_results": {"notes": ["The energy with no atom moved is rough, since it adds the gain by relaxing as found on the relaxation's coarser k-points.", "Relaxing moves the nearest atoms: 6 Y by 0.07 to 1.16 Å inwards. The distances that shorten by 0.4 Å or more, to under 3.6 Å, are 8 Y–Y from 4.34 to 3.56 Å.", "The final run's finer k-points raised the vacancy's energy by 0.10 eV, which is included. A learned potential (PET-OMat) gave DFT its first guess. It also pushed the atoms around this vacancy to look for other minima, and the lowest that it reached in that way led DFT to the form that counts. Such a search can miss a still lower one. Also relaxed: the same site from its first guess, 0.25 eV higher (its largest move is Y's 0.43 Å). That comparison is only on the relaxation's coarser k-points.", "The remaining notes are on the crystal's structure and ground state.", "The crystal lies 35 meV per atom above another structure of this formula, one built by analogy with a form of ScTe, in space group P6_3/mmc."]}, "run_times": {"this_property": ["The learned potential PET-OMat, relaxations of a supercell with a vacancy (53 atoms, 1 defect position): 37 s on 16 vCPUs (Intel Xeon).", "r²SCAN+rVV10 relaxation in a fixed cell, 4 runs (2×2×2 k-mesh): from 28 s (53 atoms, 5 steps) to 40 s (53 atoms, 7 steps) on 16 vCPUs (Intel Xeon), summing to 2.2 min.", "r²SCAN+rVV10 single point, 3 runs: from 5 s (2 atoms, 6×6×6 k-mesh) to 73 s (53 atoms, 2×2×2 k-mesh) on 4 vCPUs (Intel Xeon), summing to 87 s.", "r²SCAN+rVV10 single point (53 atoms, 5×5×5 k-mesh): 87 s on 16 vCPUs (Intel Xeon).", "Together these used 74 vCPU-minutes.", "Its runs, timed or not, include those on the perfect crystal, but not any shared ones behind its element's energy."]}}